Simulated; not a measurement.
{"formula": "Sr2Al6O11", "space_group": "Pnnm", "property": "point defect", "of": {"defect": "Li on Sr's site", "site": ["Sr", "4g", 0.3818, 0.6386, 0]}, "method": {"name": "r²SCAN supercell at one k-point, searched from several starting structures in PBEsol, corrected for its size, and set against HSE06's band edges", "program": "VASP 6.6.1, with our DFT code for the band edges and the permittivity, and pydefect 0.10.1 for the correction", "known_error": "Twenty-four acceptors' levels were 0.26 eV from measured ones on average, and mostly too deep; formation energies were 0.5 eV off for Schottky and Frenkel pairs, nearly all in halides, and a like calculation of neutral oxygen vacancies was 0.8 eV off."}, "notes": ["Only the nearest neighbours are listed, so longer bonds may be left out. An element's sites are numbered in the order in which the structure lists them.", "The remaining notes are on the crystal's structure and ground state.", "The gap in r²SCAN is typically 20 to 30% too narrow, by our tests."], "caution": "Some of these results are doubtful; see the notes after them.", "structure": {"cell": {"a": 4.883, "b": 21.936, "c": 8.404}, "sites": [["Sr", "4g", 0.0392, 0.1545, 0], ["Sr", "4g", 0.3818, 0.6386, 0], ["Al", "2a", 0, 0, 0], ["Al", "2c", 0, 0.5, 0], ["Al", "4e", 0, 0, 0.3331], ["Al", "8h", 0.0085, 0.4256, 0.321], ["Al", "8h", 0.1191, 0.286, 0.2054], ["O", "4g", 0.062, 0.2966, 0], ["O", "4g", 0.3294, 0.4551, 0], ["O", "4g", 0.3267, 0.0558, 0], ["O", "8h", 0.0033, 0.6537, 0.3187], ["O", "8h", 0.0246, 0.7843, 0.2629], ["O", "8h", 0.1504, 0.9513, 0.163], ["O", "8h", 0.1773, 0.5482, 0.1583]], "relaxed_in": "r²SCAN", "starting_structure": "a measured one from the Crystallography Open Database"}, "values": {"stable_charges": null, "transition_levels": null, "formation_energy_with_fermi_level_at_valence_band_top_eV": null, "formation_energy_with_fermi_level_in_mid_gap_eV": null}, "ground_state": {"method": "r²SCAN", "program": "our DFT code", "energy_above_hull_meV_per_atom": 0, "magnetic_order": "none"}, "notes_on_the_results": {"notes": ["Charges from +1 to −1 were calculated, in a supercell of 152 atoms whose images lie 9.7 Å apart. There, at one mean-value k-point, away from Γ, VASP relaxed 40 defect structures with PBEsol, and then, with r²SCAN, the best at each charge that the defect held. A relaxation stops, often at its first step in the second functional, once it is predicted to gain under 4 meV more in the first or 8 meV in the second, and that gain is counted. One that runs out of steps may have up to 50 meV left. The size correction (after Kumagai and Oba) uses a static permittivity of 9.9 to 11.2 by axis. Each of two sites of Sr had its own search through the charges. The numbers here are for the site Sr2, on which the defect costs least in r²SCAN, to within 0.05 eV, at a charge of 0.", "The band edges are HSE06's, by our DFT code, 5.9 eV apart. Aligned by the mean electrostatic potential, HSE06's valence-band top lies 0.83 eV below r²SCAN's, and its conduction-band bottom 0.16 eV above r²SCAN's, whose gap is 4.95 eV with the supercell's settings. Unless it is said below, a deep level stays put while those edges move, so its depth changes by that edge's shift.", "The defect's levels aren't settled, since at a charge of 0 a run didn't finish or didn't settle.", "The study goes on without counting those runs of the defect, so none of the numbers below is settled. As the Fermi level rises through the gap, the defect's charge goes from 0 to −1. (0/−1) lies 1.71 eV above the valence-band top and 4.22 eV below the conduction-band bottom: its hole traps itself on a pair of O that were 2.57 Å apart. That comes from the closed shell's own orbital, counted from the band edge, which avoids the self-interaction that spreads such a carrier. This level moves with that edge, so HSE06's shift is no part of its depth. A missing state could only deepen the acceptor level.", "At a charge of −1, it has 3 O at 1.98 to 2.02 Å, where Sr had 6 O at 2.49 to 2.70 Å (of which 3 O are now 2.99 to 3.45 Å away), and lies 0.8 Å off the site. At a charge of 0 the defect has the trapped hole. It is shared by two O, which close from 2.57 to 2.32 Å and hold 62% and 30% of its orbital.", "Formation energy, not settled: 0.75 eV with the Fermi level in mid-gap (2.00 eV at the valence-band top and −2.22 eV at the conduction-band bottom), under the conditions of growth that favour the defect most, with chemical potentials, counted from the elements at 0 K, of −2.97 eV for Li and −5.49 eV for Sr, in equilibrium with O₂ gas at 1000 K and 1 bar, solid LiAl₅O₈ from the Materials Project and solid LiAlO₂ from the Materials Project. Where the energy is below zero, the defect would form until it had moved the Fermi level.", "At a charge of 0 the defect can capture an electron from the conduction-band bottom, which frees 4.22 eV. Its luminescence isn't settled, since its levels aren't, so these numbers are only for information. The atoms then move, by 3.5 amu^½ Å in mass-weighted distance, and give 1.54 eV to phonons, so the emission peaks at 2.68 eV. Of that relaxation, 0.24 eV is the correction for the cell's size, mostly for the ions' polarisation beyond it. The motion and its forces are only those within the cell. By the forces that set off that motion, the phonons' mean energy is 73 meV, and so the Huang–Rhys factor is 21. That makes the band 0.79 eV wide at half its height in the cold, and 0.84 eV at 300 K. The two states' parabolas cross 1.2 eV up, which is the classical barrier to capture without light. Any error in HSE06's gap passes into these energies.", "At a charge of +1 and 0 at least one starting structure didn't settle, or rearranged the whole cell, and is left out.", "The levels on the other site are only for information, and are from r²SCAN's energies, counted from HSE06's valence-band top. On Sr1 it costs 0.08 eV less in mid-gap, and has (0/−1) at 1.47 eV."]}, "run_times": {"this_property": ["Our DFT code, r²SCAN single point (76 atoms, 12 k-points): 35 s on 4 vCPUs (Intel Xeon 6975P-C).", "Our DFT code, HSE06 single point with band energies (76 atoms, 8 k-points, bands at 4 k-points): 5.3 min on 32 vCPUs (AMD EPYC).", "Our DFT code, r²SCAN single point with band energies (76 atoms, 24 k-points, bands at 4 k-points): 20 s on 16 vCPUs (AMD EPYC).", "Our DFT code, r²SCAN DFPT Γ-point phonons, permittivity and Born charges with their ground state (76 atoms, 12 k-points, further k-points of its own for the field's response): 8.7 min on 16 vCPUs (AMD EPYC).", "pydefect, finite-size charge corrections, 52 runs: 2 to 5 s each on 4 vCPUs, summing to 2.4 min.", "Its runs, timed or not, include those on the perfect crystal, and any on an element, but not those behind its hull of competing phases."]}}